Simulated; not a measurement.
{"formula": "Cs2VBr5", "space_group": "I4mm", "property": "orbital make-up of the electronic states", "method": {"name": "r²SCAN+U+rVV10 (U = 1 eV on V), with Löwdin's projections of the states", "program": "our DFT code", "known_error": "In our tests on eleven compounds of Cr to Ni, VASP's U, which acts on other orbitals than our DFT code's, gave the d states 1 to 9 points more of the valence edge, in one made the lowest empty state another band's, and moved the d states' centre up by up to 0.4 eV and the anion's p down by up to 0.6 in the five where those were compared, while another choice of orbitals often changes a share by 10 to 60% of itself."}, "notes": ["Our DFT code projects the states on free atoms' orbitals, made orthogonal by Löwdin's method, and our own script averages over energy, so counts and shares are approximate.", "A shell's centre is the mean energy of the middle 80% of its filled states, over all its element's atoms, and its marks are the means around their 10% and 90% points. Its count includes its share of the bonds, so a formally empty shell has one too.", "Energies are from the valence-band top, and states are counted down to −17 eV. A shell may have gaps between its marks, so its centre is a mean and needn't be a level. Weight in a distant band can pull a mark far out, and the centre too.", "The U lowers the filled states of the shell that it acts on and raises the empty ones, so these figures depend on its size.", "The shares of the highest filled and the lowest empty state are means over any states that are degenerate with them. Those within 0.3 eV can differ, since a flatter band nearby can outweigh that state.", "The rest of the states lies in shells that aren't named, such as most elements' outer s, or in no orbital, as between the atoms. Most metals' empty p shells aren't projected on, so their neighbours' counts and shares take in part of that weight.", "The empty d shell of Cs isn't projected on, so the other atoms' shares take in part of that weight.", "These states are calculated without spin–orbit coupling, which would split Br 4p and Cs 5p.", "The remaining notes are on the crystal's structure and ground state.", "In our tests on five chlorides and bromides, the gap in r²SCAN with a U was up to 1.5 eV too narrow.", "r²SCAN+U+rVV10 can choose the wrong magnetic order, or give one to a crystal that really has none."], "caution": "The crystal's structure or ground state is in some doubt; see the notes after the results.", "values": {"filled_shells": {"Cs 5p": {"electrons_per_atom": 6.0, "centre_eV": -7.19, "lower_mark_eV": -7.3, "upper_mark_eV": -7.1}, "V 3d": {"electrons_per_atom": 3.5, "centre_eV": -1.78, "lower_mark_eV": -3.6, "upper_mark_eV": -0.1}, "Br 4p": {"electrons_per_atom": 5.5, "centre_eV": -1.95, "lower_mark_eV": -3.2, "upper_mark_eV": -0.9}}, "shares_within_0.3_eV_of_the_valence_band_top_percent": {"V 3d": 57, "Br 4p": 41, "the rest": 2}, "shares_within_0.3_eV_of_the_conduction_band_bottom_percent": {"V 3d": 81, "Br 4p": 17, "the rest": 2}, "shares_of_the_highest_filled_state_percent": {"Br 4p": 54, "V 3d": 45, "the rest": 1}, "shares_of_the_lowest_empty_state_percent": {"V 3d": 82, "Br 4p": 15, "the rest": 3}, "other_spins_edge_below_the_valence_band_top_eV": 0.52, "other_spins_edge_above_the_conduction_band_bottom_eV": 1.22, "top_and_bottom_have_opposite_spins": false}, "structure": {"cell": {"a": 7.824, "c": 9.928}, "sites": [["Cs", "4b", 0, 0.5, 0], ["V", "2a", 0, 0, 0.2072], ["Br", "2a", 0, 0, 0.9672], ["Br", "8c", 0.224, 0.224, 0.2525]], "relaxed_in": "r²SCAN+U+rVV10 (U = 1 eV on V)", "starting_structure": "a calculated one from the Alexandria database"}, "ground_state": {"method": "r²SCAN+U+rVV10", "program": "our DFT code", "energy_above_hull_meV_per_atom": 66, "magnetic_order": "ferromagnetic", "kind_of_order_is_decided_in_this_method": false}, "notes_on_the_results": {"notes": ["The highest energy at which Cs 5p holds most of the states is −7.02 eV, and the next band begins 2.95 eV above that.", "The remaining notes are on the crystal's structure and ground state.", "The magnetic order is undecided, since the lowest states are too close to rank with confidence. The spins lie 7.4 Å or more apart and hardly couple, so they would be paramagnetic at all but the lowest temperatures.", "The gap depends on the order: in r²SCAN+U+rVV10 and on the same k-points, another state, with opposed spins and no net moment, has a gap that is 0.07 eV wider.", "The electrons with a U may settle in several states, and this is the lowest that a search found in this cell."]}, "run_times": {"this_property": ["Our DFT code, r²SCAN+U+rVV10 single point with density of states (8 atoms, 5×5×5 k-mesh, 10×10×10 k-mesh for the density of states, spin-polarised): 3.0 min on 16 vCPUs (Intel Xeon)."]}}